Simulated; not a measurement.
{"formula": "Bi2CuScS5", "space_group": "Cmc2_1", "property": "spin–orbit splittings at the band edges", "method": {"name": "r²SCAN with spin–orbit coupling", "program": "dft", "known_error": "In our tests on 11 semiconductors with no atom heavier than tellurium, r²SCAN's split-off energies were typically 5% under the measured ones (in Carrier and Wei, arXiv:cond-mat/0403409), while its gaps are usually too narrow, and its spin splittings have had only one test against measurement (Sakano et al., arXiv:1205.3005)."}, "notes": ["The bands, and so the gap, were made self-consistent with spin–orbit coupling, with no atom moved.", "Coordinates of k are in the reciprocal axes of the conventional cell.", "The remaining notes are on the crystal's structure and ground state.", "r²SCAN puts Cu's and Ag's filled d levels too high, so such a compound's gap is typically 0.6 to 1.1 eV too narrow, and can close.", "With spin–orbit coupling a gap in r²SCAN is usually too narrow, so it needn't be nearer the real one than the gap without."], "caution": "Some of these results are doubtful; see the notes after them.", "values": {"r²SCAN_gap_without_the_coupling_eV": 1.07, "r²SCAN_gap_with_the_coupling_eV": 0.75, "valence_top_at": "near k = (0, 0.13, 0)", "conduction_bottom_at": "near k = (0, 0.13, 0)", "valence_spin_splitting_meV": 0, "valence_spin_splitting_coefficient_α_eV_Å": 0.05, "conduction_spin_splitting_meV": 53, "conduction_spin_splitting_coefficient_α_eV_Å": 0.66}, "structure": {"cell": {"a": 3.858, "b": 18.015, "c": 11.898}, "sites": [["Bi", "4a", 0, 0.092, 0], ["Bi", "4a", 0, 0.1474, 0.4049], ["Cu", "4a", 0, 0.4264, 0.1854], ["Sc", "4a", 0, 0.1989, 0.7363], ["S", "4a", 0, 0.0593, 0.7858], ["S", "4a", 0, 0.2911, 0.389], ["S", "4a", 0, 0.3099, 0.0961], ["S", "4a", 0, 0.3462, 0.7497], ["S", "4a", 0, 0.4934, 0.0234]], "relaxed_in": "r²SCAN", "starting_structure": "a calculated one from the Alexandria database"}, "ground_state": {"method": "r²SCAN", "program": "dft", "energy_above_hull_meV_per_atom": 21, "magnetic_order": "none"}, "notes_on_the_results": {"notes": ["r²SCAN's gap with the coupling, 0.75 eV, is well under HSE06's with spin–orbit coupling, 1.32, which can make the spin splittings many times too large.", "Without the coupling, the conduction edge at Γ has three levels within 507 meV. With it, the second pair of levels there lies 336 meV higher than the first, and the third 811 meV higher. The closest fit to one threefold level has a split-off energy of 543 meV, with the reverse of the coupling's sign in p orbitals. That doesn't count as a value, since levels so far apart may be unrelated, and fit by chance.", "Without the coupling, the valence edge isn't a threefold level that lies clear of the other bands, so it gets no split-off energy.", "Spins at the valence edge: the band's two branches lie within 1 meV of each other. Near Γ they part by 2αk, with a linear coefficient α of 0.05 eV Å along [1 0 0] and next to nothing across it. The spins keep mostly to one axis, along [0 1 0]. Their component along it makes up 95% of their squared length, with each direction of k weighted by its splitting squared. Rashba's pattern makes up 71% of the spins' squared length, with the same weights.", "Spins at the conduction edge: the band's two branches lie 53 meV apart. The edge lies 0.044 Å⁻¹ from Γ, where time reversal makes them meet, and 13 meV lower than the band there. Near Γ they part by 2αk, with a linear coefficient α of 0.66 eV Å along [1 0 0], 0.62 along [0 1 0], and next to nothing at right angles to both. The spins circle round the point at right angles to k, in Rashba's pattern. Their component along any one axis makes up at most 78% of their squared length, with each direction of k weighted by its splitting squared. But the spin–orbit field that splits the branches keeps less to one axis than the spins do, since they follow it more fully along some axes than along others. The field's share, which is the largest α² over the sum of α² along α's three principal axes, is 54%, and counts as the overall share. Rashba's pattern makes up 91% of the spins' squared length, with the same weights."]}, "run_times": {"this_property": ["r²SCAN+SOC single point with band energies (18 atoms, 24 k-points, with a search for the band edges over many further k-points): 1.8 min on 16 vCPUs (AMD EPYC)."]}}